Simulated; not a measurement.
{"formula": "MgSnMoO6", "space_group": "P4_2nm", "property": "effective masses", "method": {"name": "r²SCAN without spin–orbit coupling or phonons, as the bare bands' conductivity masses, averaged over each edge's carriers at 300 K", "program": "The DFT code and BoltzTraP2 26.3.1", "known_error": "In our tests against HSE06 with spin–orbit coupling, r²SCAN's mean masses were 8% off for the electrons of 12 semiconductors and 13% off for the holes of nine, which were mostly too light."}, "notes": ["A carrier's mass is the harmonic mean over directions.", "The distance to the next band is the least at one k-point, among the states within 0.1 eV of the edge.", "The remaining notes are on the crystal's structure and ground state.", "The gap in r²SCAN is typically 20 to 30% too narrow, by our tests."], "structure": {"cell": {"a": 4.719, "c": 9.175}, "sites": [["Mg", "2a", 0, 0, 0], ["Sn", "2a", 0, 0, 0.3296], ["Mo", "2a", 0, 0, 0.6678], ["O", "4c", 0.1892, 0.1892, 0.508], ["O", "4c", 0.1936, 0.1936, 0.8175], ["O", "4c", 0.2102, 0.2102, 0.1674]], "relaxed_in": "r²SCAN", "starting_structure": "a calculated one from the Alexandria database"}, "values": {"electron_mass_mₑ": 1.0, "electron_masses_by_direction_mₑ": {"in the ab plane": 1.6, "along c": 0.61}, "electron_density_of_states_mass_mₑ": 1.1, "effective_density_of_conduction_states_at_300_K_per_cm3": 2.8e+19, "conduction_bottom_at": "Γ", "distance_to_the_next_conduction_band_eV": 0.83, "hole_mass_mₑ": 2.0, "hole_masses_by_direction_mₑ": {"in the ab plane": 1.8, "along c": 2.4}, "hole_density_of_states_mass_mₑ": 1.9, "effective_density_of_valence_states_at_300_K_per_cm3": 6.7e+19, "valence_top_at": "Γ", "distance_to_the_next_valence_band_eV": 0.26}, "ground_state": {"method": "r²SCAN", "program": "dft", "energy_above_hull_meV_per_atom": 110, "magnetic_order": "none"}, "run_times": {"this_property": ["r²SCAN single point with band energies, 2 runs (18 atoms, 75 k-points): 10 s (bands at 3 k-points) and 20 s (bands at 40 k-points) on 4 vCPUs (AMD EPYC).", "r²SCAN single point with band energies, 4 runs (18 atoms, 75 k-points): from 12 s (bands at 86 k-points) to 22 s (bands at 320 k-points) on 16 vCPUs (AMD EPYC), summing to 65 s.", "BoltzTraP2, band interpolation and Boltzmann transport (18 atoms, 4 bands, 210 irreducible k-points): 9 s on 4 vCPUs (AMD EPYC).", "Together these used 20 vCPU-minutes."]}}